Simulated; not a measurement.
{"formula": "AcScUO6", "space_group": "P-31c", "property": "effective masses", "method": {"name": "r²SCAN without spin–orbit coupling or phonons, as the bare bands' conductivity masses, averaged over each edge's carriers at 300 K", "program": "The DFT code and BoltzTraP2 26.3.1"}, "notes": ["A carrier's mass is the harmonic mean over directions.", "The distance to the next band is the least at one k-point, among the states within 0.1 eV of the edge.", "A density-of-states mass gives the effective density of states at 300 K, and can lie under the conductivity mass where a band isn't parabolic.", "Values are capped at 50 mₑ. A heavier mass is only rough, and the interpolation's noise can make it far too light.", "In reality an actinide's 5f bands are much changed by spin–orbit coupling and by correlation, which are left out, so the figures for any edge that is made of them are only a rough guide.", "Coordinates of k are in the reciprocal axes of the conventional cell.", "The remaining notes are on the crystal's structure and ground state.", "Where empty 5f levels set the gap, that in r²SCAN can be far narrower than a hybrid functional's, and we haven't tested it against measurement.", "With spin–orbit coupling a gap in r²SCAN is usually too narrow, so it needn't be nearer the real one than the gap without."], "caution": "Some of these results are doubtful; see the notes after them.", "structure": {"cell": {"a": 5.606, "c": 10.471}, "sites": [["Sc", "2c", "1/3", "2/3", 0.25], ["Ac", "2b", 0, 0, 0], ["U", "2d", "2/3", "1/3", 0.25], ["O", "12i", 0.004, 0.3694, 0.6443]], "relaxed_in": "r²SCAN", "starting_structure": "a calculated one from the Alexandria database"}, "values": {"electron_mass_mₑ": "over 50", "electron_masses_by_direction_mₑ": {"in the ab plane": "over 50", "along c": "over 50"}, "electron_density_of_states_mass_mₑ": 32, "effective_density_of_conduction_states_at_300_K_per_cm3": 4.5e+21, "conduction_bottom_at": "Γ", "distance_to_the_next_conduction_band_eV": 0.0, "hole_mass_mₑ": 2.5, "hole_masses_by_direction_mₑ": {"in the ab plane": 3.3, "along c": 1.7}, "hole_density_of_states_mass_mₑ": 2.7, "effective_density_of_valence_states_at_300_K_per_cm3": 1.1e+20, "valence_top_at": "Γ", "distance_to_the_next_valence_band_eV": 0.19}, "ground_state": {"method": "r²SCAN", "program": "dft", "energy_above_hull_meV_per_atom": 0, "magnetic_order": "none"}, "notes_on_the_results": {"notes": ["Electrons, whose edge lies at Γ: 270 mₑ in the ab plane and 110 along c, with a harmonic mean of 180. Their density-of-states mass, with all bands and valleys, is 31.6 mₑ. At the edge's own wavevector, the next band lies 0.05 eV higher. Among the states within 0.1 eV of the edge, that vertical distance falls to zero.", "With spin–orbit coupling the valence top is at a point near k = (0.67, −0.33, 0.04), so the holes' masses may differ from these."], "on_the_method": {"known_error": "We have no test on bands as narrow as its electrons', whose masses depend strongly on the functional, and whose real carriers often hop as small polarons."}}, "run_times": {"this_property": ["r²SCAN single point with band energies (18 atoms, 48 k-points, bands at 35 k-points): 21 s on 4 vCPUs (AMD EPYC).", "r²SCAN single point with band energies, 4 runs (18 atoms, 48 k-points): from 19 s to 43 s (both of those: bands at 320 k-points) on 16 vCPUs, summing to 1.9 min.", "BoltzTraP2, band interpolation and Boltzmann transport (18 atoms, 6 bands, 297 irreducible k-points): 5 s on 4 vCPUs (AMD EPYC).", "Together these used 33 vCPU-minutes."]}}